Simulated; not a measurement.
{"series": "Ir(CH3C(O)CC(CH3)O)* → Ir* + CH3C(O)CC(CH3)O*, on the clean faces of conductors", "what_changes": "the face", "about": "These values are gathered from the members' own records, and the series may have further members that aren't given here. A pair of members is compared in the methods that have both. The methods disagree on it if two put it in opposite orders, each by more than any stated margin, and it's otherwise too close to tell if one is within that margin. Signs are counted likewise. A percentage is null where the mean size is within the margin. Agreement between methods doesn't show that they're right.", "quantities": [{"quantity": "the reaction's energy, in eV", "methods_and_checks": ["Plane-wave PAW DFT. rev-vdW-DF2 made the structures and vibrations, from starts that learned potentials proposed, and r²SCAN+rVV10, optB88-vdW and RPBE are single points on those structures. optB88-vdW is close kin to rev-vdW-DF2, so their agreement shows little, and RPBE has no dispersion, so it binds large fragments too weakly. A star marks what is adsorbed. Each fragment is alone in its cell on a clean face, where a film that grows is crowded and rough. Energies are electronic, with no zero-point energy unless they say so. Against 9 binding energies of H, O and small molecules on Ru, Rh and Ir, derived from measurements, the mean absolute error was 0.33 eV (29% of the mean size) in rev-vdW-DF2, 0.49 (43%) in r²SCAN+rVV10, 0.33 (29%) in optB88-vdW and 0.29 (25%) in RPBE. In rev-vdW-DF2, all of them were too strong. RPBE's error is mostly that of NH₃ and two alkanes, which it binds too weakly or not at all. In rev-vdW-DF2, 7 differences between them of over 0.2 eV (0.61 on average) were 25% off, and 100% had the right sign. So rev-vdW-DF2 missed our pass mark (0.2 eV and 25%, with differences under 50% off and 85% right in sign). Trends between faces are barely tested. No measured case had a halogen, a precursor or a large ligand, or was on Mo or a compound. In all 26 whole reactions that were checked against tabulated enthalpies (of metal halides, carbonyls and RuO₄), all four methods put the way from the gaseous precursor to the film too far uphill, by a mean 1.6 to 1.9 eV a molecule (47% to 57% of the mean size). Their spread doesn't show this error, and how it's shared among the steps is unknown."], "members": [{"member": "Ir(111)", "rev-vdW-DF2": 0.32, "r²SCAN+rVV10": 0.33, "optB88-vdW": 0.27, "RPBE": 0.18}, {"member": "Ir(211)", "rev-vdW-DF2": -0.19, "r²SCAN+rVV10": -0.13, "optB88-vdW": -0.3, "RPBE": -0.65}], "agreement": {"margin": 0.05, "all methods but RPBE": {"on_each_member's_sign": {"agree": 2, "disagree": 0}, "on_each_pair's_order": {"agree": 1, "disagree": 0}}, "all methods": {"on_each_member's_sign": {"agree": 2, "disagree": 0}, "on_each_pair's_order": {"agree": 1, "disagree": 0}}, "r²SCAN+rVV10 against rev-vdW-DF2": {"on_each_member's_sign": {"agree": 2, "disagree": 0}, "on_each_pair's_order": {"agree": 1, "disagree": 0}, "mean_difference": 0.035, "mean_absolute_difference_as_percent_of_the_mean_size": 13.7, "mean_absolute_difference_in_changes_between_members_as_percent_of_their_mean_size": 9.8}, "optB88-vdW against rev-vdW-DF2": {"on_each_member's_sign": {"agree": 2, "disagree": 0}, "on_each_pair's_order": {"agree": 1, "disagree": 0}, "mean_difference": -0.08, "mean_absolute_difference_as_percent_of_the_mean_size": 31.4, "mean_absolute_difference_in_changes_between_members_as_percent_of_their_mean_size": 11.8}, "RPBE against rev-vdW-DF2": {"on_each_member's_sign": {"agree": 2, "disagree": 0}, "on_each_pair's_order": {"agree": 1, "disagree": 0}, "mean_difference": -0.3, "mean_absolute_difference_as_percent_of_the_mean_size": 117.6, "mean_absolute_difference_in_changes_between_members_as_percent_of_their_mean_size": 62.7}}}, {"quantity": "the barrier, as the rise from the reactants to the highest of them, the top and the products, in eV", "methods_and_checks": ["Plane-wave PAW DFT. rev-vdW-DF2 made the structures and vibrations, from starts that learned potentials proposed, and r²SCAN+rVV10, optB88-vdW and RPBE are single points on those structures. optB88-vdW is close kin to rev-vdW-DF2, so their agreement shows little, and RPBE has no dispersion, so it binds large fragments too weakly. A star marks what is adsorbed. Each fragment is alone in its cell on a clean face, where a film that grows is crowded and rough. Energies are electronic, with no zero-point energy unless they say so. Against 15 barriers of small molecules on Ru, Rh, Ir and NiAl, derived from measurements (three are those of functionals that match molecular beams, one of them RPBE), the mean absolute error was 0.41 eV (46% of the mean size) in rev-vdW-DF2, 0.50 (55%) in r²SCAN+rVV10, 0.35 (39%) in optB88-vdW and 0.16 (18%) in RPBE. On average rev-vdW-DF2 put the 7 from the gas 0.56 eV (77%) too low, the 5 splittings on the surface 0.29 eV (31%) too low and the 3 recombinations 0.28 eV (22%) too high. In rev-vdW-DF2, 29 differences between them of over 0.2 eV (0.87 on average) were 58% off, and 86% had the right sign. So rev-vdW-DF2 missed our pass mark (0.2 eV and 25%, with differences under 50% off and 85% right in sign). RPBE met it. Trends between faces are barely tested. No measured case had a halogen, a precursor or a large ligand, or was on Mo or a silicide. In all 26 whole reactions that were checked against tabulated enthalpies (of metal halides, carbonyls and RuO₄), all four methods put the way from the gaseous precursor to the film too far uphill, by a mean 1.6 to 1.9 eV a molecule (47% to 57% of the mean size). Their spread doesn't show this error, and how it's shared among the steps is unknown."], "members": [{"member": "Ir(111)", "rev-vdW-DF2": 0.93, "r²SCAN+rVV10": 0.97, "optB88-vdW": 0.83, "RPBE": 0.78}, {"member": "Ir(211)", "note": "On the lowest proposed path DFT found no saddle, and its products relaxed straight back to the reactants. The path may rise further, so the barrier is a lower bound for it.", "rev-vdW-DF2": 0.52, "r²SCAN+rVV10": 0.63, "optB88-vdW": 0.39, "RPBE": 0.05}], "agreement": {"margin": 0.05, "all methods but RPBE": {"on_each_member's_sign": {"agree": 2, "disagree": 0}, "on_each_pair's_order": {"agree": 1, "disagree": 0}}, "all methods": {"on_each_member's_sign": {"agree": 1, "disagree": 0, "too_close_to_tell": 1}, "on_each_pair's_order": {"agree": 1, "disagree": 0}}, "r²SCAN+rVV10 against rev-vdW-DF2": {"on_each_member's_sign": {"agree": 2, "disagree": 0}, "on_each_pair's_order": {"agree": 1, "disagree": 0}, "mean_difference": 0.075, "mean_absolute_difference_as_percent_of_the_mean_size": 10.3, "mean_absolute_difference_in_changes_between_members_as_percent_of_their_mean_size": 17.1}, "optB88-vdW against rev-vdW-DF2": {"on_each_member's_sign": {"agree": 2, "disagree": 0}, "on_each_pair's_order": {"agree": 1, "disagree": 0}, "mean_difference": -0.115, "mean_absolute_difference_as_percent_of_the_mean_size": 15.9, "mean_absolute_difference_in_changes_between_members_as_percent_of_their_mean_size": 7.3}, "RPBE against rev-vdW-DF2": {"on_each_member's_sign": {"agree": 1, "disagree": 0, "too_close_to_tell": 1}, "on_each_pair's_order": {"agree": 1, "disagree": 0}, "mean_difference": -0.31, "mean_absolute_difference_as_percent_of_the_mean_size": 42.8, "mean_absolute_difference_in_changes_between_members_as_percent_of_their_mean_size": 78.0}}}]}